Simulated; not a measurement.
{"formula": "CsTl2CeBr6", "space_group": "P2_1/c", "property": "magnetic ground state among collinear orders", "method": {"name": "r²SCAN+U (U = 1 eV on Ce)", "program": "dft", "known_error": "On oxides and halides of Ce and uranium we have tested it on only two measured magnets, which are too few to give its error."}, "notes": ["The moments are spins alone, and a site's is that within a sphere whose radius is about 0.4 of its atom's shortest bond.", "The values with spin–orbit coupling rest on a further run, with no atom moved and the spins started along c. All the others leave it out. A small change in Ce's spin doesn't show that the coupling matters little.", "This is the lowest state found from seven collinear starts.", "The electrons with a U may settle in several states, and this is the lowest that a search found in this cell. The moment on Ce is the spin alone, without the orbital moment, which opposes the spin and is usually larger.", "In our tests on UO₂, CeO₂ and CeF₃, the gap in r²SCAN+U was about 1 to 3 eV too narrow (against the measured gaps in Chen and Kaltsoyannis, J. Phys. Chem. C 126, 11426, 2022; Lukens et al., Chemical Science, 2023; and Itoh et al., Journal of Luminescence, 2009)."], "caution": "Some of these results are doubtful; see the notes after them.", "structure": {"cell": {"a": 7.855, "b": 9.174, "c": 13.372, "beta": 121.41}, "sites": [["Cs", "2a", 0, 0, 0], ["Tl", "4e", 0.1999, 0.062, 0.7225], ["Ce", "2d", 0.5, 0, 0.5], ["Br", "4e", 0.1501, 0.1533, 0.4681], ["Br", "4e", 0.2347, 0.7497, 0.8837], ["Br", "4e", 0.4335, 0.1103, 0.2771]], "relaxed_in": "r²SCAN+U (U = 1 eV on Ce)", "starting_structure": "a calculated one from the Alexandria database"}, "values": {"magnetic_order": "ferromagnetic", "kind_of_order_is_decided_in_this_method": false, "net_moment_μB_per_formula_unit": 1.0, "magnetisation_T": 0.028, "site_moments_μB": {"Ce": 1.01}, "with_spin_orbit": {"sizes_of_spin_moments_μB": {"Ce": 1.0}, "net_spin_moment_μB_per_formula_unit": 0.99}, "without_it_on_the_same_k_points": {"sizes_of_spin_moments_μB": {"Ce": 1.01}, "net_spin_moment_μB_per_formula_unit": 1.0}}, "ground_state": {"method": "r²SCAN+U", "program": "dft", "energy_above_hull_meV_per_atom": 31}, "notes_on_the_results": {"notes": ["The magnetic order is undecided, since the lowest states are too close to rank with confidence. One of them has opposed spins and no net moment, and the values are for another. The spins lie 7.9 Å or more apart and hardly couple, so they would be paramagnetic at all but the lowest temperatures."]}}